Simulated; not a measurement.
{"formula": "SrGeSe3", "space_group": "C2/m", "property": "orbital make-up of the electronic states", "method": {"name": "r²SCAN+rVV10, with Löwdin's projections of the states", "program": "our DFT code", "known_error": "In our tests on 61 crystals, our DFT code and VASP agreed within 0.05 eV on a centre and 1 point on a share nine times in ten, but another choice of orbitals often changes a share by 10 to 60% of itself, and typically moves a centre by 0.1 eV, or by 0.3 for an early metal's d and 0.7 for a metal's p."}, "notes": ["Our DFT code projects the states on free atoms' orbitals, made orthogonal by Löwdin's method, and our own script averages over energy, so counts and shares are approximate.", "A shell's centre is the mean energy of the middle 80% of its filled states, over all its element's atoms, and its marks are the means around their 10% and 90% points. Its count includes its share of the bonds, so a formally empty shell has one too.", "Energies are from the valence-band top, and states are counted down to −17 eV. A shell may have gaps between its marks, so its centre is a mean and needn't be a level. Weight in a distant band can pull a mark far out, and the centre too.", "The shares of the highest filled and the lowest empty state are means over any states that are degenerate with them. Those within 0.3 eV can differ, since a flatter band nearby can outweigh that state.", "The rest of the states lies in shells that aren't named, such as most elements' outer s, or in no orbital, as between the atoms. Most metals' empty p shells aren't projected on, so their neighbours' counts and shares take in part of that weight.", "The empty d shell of Sr is projected on for the shares, and not for the counts.", "The d shell of Sr is wide enough to take in part of the neighbours' states, so its weight in the filled states can be too high.", "These states are calculated without spin–orbit coupling, which would split Se 4p.", "The remaining notes are on the crystal's structure and ground state.", "The gap in r²SCAN+rVV10 is typically 20 to 30% too narrow, by our tests."], "structure": {"cell": {"a": 12.201, "b": 9.441, "c": 4.78, "beta": 92.18}, "sites": [["Sr", "4i", 0.2093, 0, 0.7664], ["Ge", "4g", 0, 0.3249, 0], ["Se", "4i", 0.3961, 0, 0.247], ["Se", "8j", 0.1356, 0.2067, 0.2558]], "relaxed_in": "r²SCAN+rVV10", "starting_structure": "a calculated one from the Alexandria database"}, "values": {"filled_shells": {"Ge 4s": {"electrons_per_atom": 1.3, "centre_eV": -9.56, "lower_mark_eV": -14.4, "upper_mark_eV": -6.5}, "Ge 4p": {"electrons_per_atom": 2.3, "centre_eV": null, "lower_mark_eV": null, "upper_mark_eV": -2.4}, "Se 4p": {"electrons_per_atom": 4.7, "centre_eV": -2.07, "lower_mark_eV": -5.1, "upper_mark_eV": -0.5}}, "shares_within_0.3_eV_of_the_valence_band_top_percent": {"Se 4p": 94, "Sr 4d": 3, "Ge 4p": 1, "the rest": 2}, "shares_within_0.3_eV_of_the_conduction_band_bottom_percent": {"Se 4p": 45, "Ge 4s": 28, "Sr 4d": 13, "Ge 4p": 6, "the rest": 8}, "shares_of_the_highest_filled_state_percent": {"Se 4p": 97, "Sr 4d": 2, "the rest": 1}, "shares_of_the_lowest_empty_state_percent": {"Se 4p": 34, "Ge 4s": 31, "Sr 4d": 13, "the rest": 21}}, "ground_state": {"method": "r²SCAN+rVV10", "program": "our DFT code", "energy_above_hull_meV_per_atom": 63, "magnetic_order": "none"}, "notes_on_the_results": {"notes": ["Part of Ge 4p lies far down, among the s bands, which pull its lower mark down to −12.7 eV, and can pull its centre too, which comes out at −5.63 eV, so neither is given as a value."]}, "run_times": {"this_property": ["Our DFT code, r²SCAN+rVV10 single point with density of states, 2 runs (10 atoms, 96 k-points, 768-point k-mesh for the density of states): 34 s each on 16 vCPUs (AMD EPYC).", "Of these, the runs added for the analysis of the shells (methods run: r²SCAN+rVV10) used 9.1 vCPU-minutes.", "Of these, the runs added for the analysis of the band edges (methods run: r²SCAN+rVV10) used 9.1 vCPU-minutes.", "A calculation may also rest on runs that weren't added for it."]}}